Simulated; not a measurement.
{"formula": "ScPdZn", "space_group": "Cmcm", "property": "optical response and colour of a metal", "method": {"name": "r²SCAN", "program": "dft", "known_error": "In our tests on 21 metals, its reflectance near 633 nm missed the measured one by 4 percentage points in the median, but by 19 to 28 in copper, TiN and AuAl₂, and in an earlier test by 38 in VN."}, "notes": ["The spectrum is that of independent particles, without local fields or spin–orbit coupling. The free electrons' damping isn't calculated, but taken as 0.1 eV. The transitions between bands are smeared by 0.1 eV, and their lifetimes, which would smooth peaks and dips, are left out.", "A reflectance is a flat surface's at normal incidence, and the colour is that of its mirror reflection in daylight. They and ε are means over polarisations. The film is free-standing and has that mean ε, and the sunlight is AM1.5G. The sphere is far smaller than the wavelength, and a value for a range is a mean over photon energy.", "The lowest plasmon is taken as the first energy at which ε₁ rises through zero with an ε₂ under 2, or under 5 if that zero is sharp. The strongest peak of energy loss can lie far higher. Over 8 eV ε₁ often grazes zero, so the plasmon can be many eV wide, and another zero could have counted. Its energy hasn't been tested against measurement."], "caution": "The crystal's structure or ground state is in some doubt; see the notes after the results.", "structure": {"cell": {"a": 4.268, "b": 9.131, "c": 5.252}, "sites": [["Sc", "4c", 0, 0.2929, 0.25], ["Pd", "4c", 0, 0.5961, 0.25], ["Zn", "4a", 0, 0, 0]], "relaxed_in": "r²SCAN", "starting_structure": "a calculated one from the Materials Project"}, "values": {"unscreened_plasma_energy_of_free_electrons_eV": 4.92, "least_unscreened_plasma_energy_over_polarisations_eV": 4.42, "polarisation_of_plasmon_and_onset": "along a", "lowest_plasmon_eV": 12.58, "interband_onset_eV": null, "reflectance_percent": {"450 nm": 41, "550 nm": 47, "633 nm": 58, "650 nm": 60}, "permittivity_at_633_nm": {"ε1": -5.7, "ε2": 11}, "interband_ε2": {"0.5 eV": 51, "0.75 eV": 37, "1 eV": 31, "1.25 eV": 22, "1.5 eV": 19, "2 eV": 11, "3 eV": 9.5, "5 eV": 9.5}, "plasmonic_quality_−ε1/ε2_at_633_nm": 0.51, "colour_CIELAB": {"L*": 75, "a*": 7, "b*": 8, "C*": 11}, "sunlight_absorbed_by_an_opaque_piece_percent": 39, "daylight_through_a_10_nm_film_percent": 41, "width_of_hyperbolic_range_eV": 0.0, "absorption_of_a_small_sphere_in_water_um2_per_um3": {"400 to 700 nm": 24, "700 to 1350 nm": 5.5}, "mean_interband_ε2_from_800_to_2500_nm": 30}, "ground_state": {"method": "r²SCAN", "program": "dft", "energy_above_hull_meV_per_atom": 0, "magnetic_order": "none"}, "notes_on_the_results": {"notes": ["The free electrons' plasma energy is 4.92 eV (5.8 along a, 4.4 along b and 4.4 along c). The plasmon is given for light polarised along a, where the crystal conducts best. That polarisation's ε₁ first rises through zero at 2.32 eV, but with an ε₂ of 6.0 that is too damped to count as a plasmon. The lowest zero that is sharp, or has little loss, is the plasmon at 12.58 eV.", "Up to 8 eV, the mean ε₂ of the transitions between bands has a local peak of 11 at 4.0 eV. For light polarised along a, the ε₂ of the transitions between bands is already over 1 at 0.3 eV, the lowest energy that is looked at, so no onset is given. A clear window, in which it stays under 1 just above the plasmon, is looked for only where the plasmon lies under 5 eV.", "At 633 nm, depending on the polarisation, it reflects 60% along a, 52% along b and 62% along c, a contrast of 10 points.", "The absorption of a small sphere of it in water has no strong, clear peak between 0.5 and 5 eV, but rises to 54 μm² per μm³ by 5 eV. The sphere's plasmon needs ε₁ near −3.5 and a small ε₂.", "From 2.32 eV to 3.24 eV, ε₁ is negative for one polarisation and positive for another, and that is the widest of several such stretches. But to count as hyperbolic it has to be larger in size than ε₂ in both, and no such range is 0.05 eV wide. Within that stretch it comes nearest at 2.50 eV, where ε is 2.6 + 7.3i along a, 1.2 + 10i along b and −3.1 + 9.0i along c.", "The remaining notes are on the crystal's structure and ground state.", "Learned potentials relaxed some other structures of this formula and put them higher, and DFT didn't calculate them, so one may still be lower."]}, "run_times": {"this_property": ["r²SCAN single point with independent-particle optics (6 atoms, 560 k-points, 51 empty bands): 11 min on 4 vCPUs (Intel Xeon)."]}}